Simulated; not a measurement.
{"formula": "Sr4Fe4O11", "space_group": "Cmmm", "property": "effective masses", "method": {"name": "r²SCAN+U without spin–orbit coupling or phonons, as the bare bands' conductivity masses, averaged over each edge's carriers at 300 K", "program": "The DFT code and BoltzTraP2 26.3.1", "known_error": "We have no test on magnets, whose masses depend strongly on the functional and the U."}, "notes": ["A carrier's mass is the harmonic mean over directions.", "The distance to the next band is the least at one k-point, among the states within 0.1 eV of the edge.", "The moments are held in their order, which a real crystal may have lost at 300 K. Another order, even of nearly the same energy, can halve or double a heavy mass.", "These masses can depend strongly on the U, and with the same U two codes differed by a quarter in one of our tests. Real carriers in such a crystal may hop as small polarons, which are left out.", "The remaining notes are on the crystal's structure and ground state.", "In our tests on oxides, the gap in r²SCAN with a U missed measured ones by 0.5 eV on average, and was about as often too wide as too narrow.", "r²SCAN+U can choose the wrong magnetic order, or give one to a crystal that really has none."], "caution": "Some of these results are doubtful; see the notes after them.", "values": {"electron_mass_mₑ": 1.3, "electron_masses_by_direction_mₑ": {"along a": 0.67, "along c": 2.4, "along b": 3.2}, "electron_density_of_states_mass_mₑ": 2.1, "effective_density_of_conduction_states_at_300_K_per_cm3": 7.9e+19, "distance_to_the_next_conduction_band_of_its_spin_eV": 0.0, "hole_mass_mₑ": 0.87, "hole_masses_by_direction_mₑ": {"along a": 0.63, "along c": 0.96, "along b": 1.2}, "hole_density_of_states_mass_mₑ": 1.3, "effective_density_of_valence_states_at_300_K_per_cm3": 3.6e+19, "distance_to_the_next_valence_band_of_its_spin_eV": 0.0}, "structure": {"cell": {"a": 7.689, "b": 10.996, "c": 5.48}, "sites": [["Sr", "2a", 0, 0, 0], ["Sr", "2b", 0.5, 0, 0], ["Sr", "4j", 0, 0.2589, 0.5], ["Fe", "4e", 0.25, 0.25, 0], ["Fe", "4h", 0.2529, 0, 0.5], ["O", "2c", 0.5, 0, 0.5], ["O", "4i", 0, 0.271, 0], ["O", "16r", 0.2237, 0.1196, 0.2628]], "relaxed_in": "r²SCAN+U (U = 2.5 eV on Fe)", "starting_structure": "a measured one from the Crystallography Open Database"}, "ground_state": {"method": "r²SCAN+U", "program": "dft", "energy_above_hull_meV_per_atom": 0, "magnetic_order": "antiferromagnetic"}, "notes_on_the_results": {"notes": ["The gap of these bands, 0.82 eV, is well under HSE06's, 1.64, but HSE06 can overstate the gaps of such compounds, so either may be the nearer.", "The magnetic cell is twice as large as the crystal's primitive cell. That folds the bands, so the next band can be the same one, brought from another wavevector."]}, "run_times": {"this_property": ["r²SCAN+U single point with band energies, 6 runs (38 atoms, 96 k-points, spin-polarised): from 70 s (bands at 28 k-points) to 6.2 min (bands at 320 k-points) on 16 vCPUs (AMD EPYC), summing to 22 min.", "BoltzTraP2, band interpolation and Boltzmann transport (38 atoms, 12 bands, 671 irreducible k-points): 12 s on 4 vCPUs (AMD EPYC).", "Together these used 5.9 vCPU-hours."]}}